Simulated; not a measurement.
{"formula": "KFeTi2O6", "space_group": "C2/c", "property": "refractive index and optical absorption", "method": {"name": "r²SCAN+U by independent particles, moved to HSE06's gap, without excitons, local fields, phonons or spin–orbit coupling", "program": "dft", "known_error": "We have no test on magnets, and in our tests on 54 other crystals with direct gaps over 1.2 eV, it missed the refractive index measured below the gap by 3% on average."}, "notes": ["In a magnet one shift for all transitions is crude, and those within an ion's own shell, which colour many such crystals, are missing.", "The onsets share the error of HSE06's gap. In our tests on 44 magnetic insulators of 3d metals, HSE06 missed the measured gap, mostly an edge of absorption, by 0.7 eV on average, and was usually too wide.", "The remaining notes are on the crystal's structure and ground state.", "In our tests on oxides, the gap in r²SCAN with a U missed measured ones by 0.5 eV on average, and was about as often too wide as too narrow.", "r²SCAN+U can choose the wrong magnetic order, or give one to a crystal that really has none."], "values": {"refractive_index_at_long_wavelengths": 1.9, "electronic_permittivity": 3.62, "refractive_index_at_589_nm": 1.96, "refractive_index_at_589_nm_by_polarisation": {"at 21° from c": 1.91, "along b": 1.97, "at 44° from a": 2.0}, "birefringence_at_long_wavelengths": 0.072, "birefringence_at_589_nm": 0.084, "abbe_number": 22, "onset_of_direct_absorption_at_1_per_μm_eV": 4.27, "onset_above_band_gap_eV": 0.07, "onset_of_direct_absorption_at_10_per_μm_eV": 4.47, "direct_absorption_at_589_nm_per_μm": 0, "efficiency_of_an_ideal_solar_cell_0.5_μm_thick_by_direct_absorption_percent": 0.0}, "structure": {"cell": {"a": 9.259, "b": 11.535, "c": 6.235, "beta": 112.7}, "sites": [["K", "4e", 0, 0.105, 0.25], ["Fe", "4e", 0, 0.7999, 0.25], ["Ti", "8f", 0.142, 0.422, 0.1599], ["O", "8f", 0.0801, 0.2825, 0.0278], ["O", "8f", 0.1174, 0.4605, 0.4444], ["O", "8f", 0.1471, 0.096, 0.7196]], "relaxed_in": "r²SCAN+U (U = 2.5 eV on Fe and 1.4 eV on Ti)", "starting_structure": "a calculated one from the Alexandria database"}, "ground_state": {"method": "r²SCAN+U", "program": "dft", "energy_above_hull_meV_per_atom": 75, "magnetic_order": "antiferromagnetic"}, "notes_on_the_results": {"notes": ["Every transition is moved up by 1.01 eV, which makes the least direct gap 4.22 eV, as in HSE06. That is also its band gap, to within 0.02 eV.", "The transition across r²SCAN+U's least direct gap is forbidden or nearly so: its Kane energy 2|p|²/m is under 0.01 eV. The first transition at that point whose mean Kane energy is 1 eV or more lies 1.64 eV higher.", "Some polarisation reaches 1 per μm at 4.25 eV, and at 4.35 eV all of them do, a spread of 0.11 eV. The first polarisation lies at 52° from c and the last at 18° from c, 70° apart.", "Up to 11 eV, the mean ε₂, smoothed by 0.1 eV, has 5 peaks, of which the lowest in energy and the most prominent are 4.2 at 6.1 eV, 4.2 at 7.8 eV, 4.5 at 8.5 eV and 3.5 at 9.4 eV."]}, "run_times": {"this_property": ["HSE06 single point with band energies (40 atoms, 12 k-points, bands at 8 k-points, spin-polarised): 2.0 min on 32 vCPUs (Intel Xeon).", "r²SCAN+U single point with independent-particle optics (40 atoms, 72 k-points, 357 bands, k·p interpolation between the k-points, spin-polarised): 10 min on 16 vCPUs (Intel Xeon).", "r²SCAN+U single point with independent-particle optics (40 atoms, 72 k-points, 1 k-point for the optics, 125 empty bands, spin-polarised): 2.5 min on 16 vCPUs (Intel Xeon).", "Together these used 4.5 vCPU-hours."]}}